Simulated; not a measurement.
{"formula": "Ti5Fe3", "space_group": "P4/mmm", "property": "magnetic ground state among collinear orders", "method": {"name": "r²SCAN", "program": "dft", "known_error": "On metals of V to Ni other than oxides and halides in our tests, it told rightly whether a magnet has a net moment or is an antiferromagnet in 82 of 96, made strong magnets' net moments 14% too large on average, and gave moments to 13 of 22 that have no magnetic order. Its competing phases and elements may have used any of our builds. Put on one zero, their energies agreed within 0.13 meV per atom in nine of ten, but about one magnetic run in fifty ended in another state."}, "notes": ["The moments are spins alone, and a site's is that within a sphere whose radius is about 0.4 of its atom's shortest bond.", "A label such as Ti2 counts that element's sites, in the structure's order.", "Moments that are too large can reverse the polarisation's sign, as they do in iron.", "r²SCAN puts the magnetic metals Cr, Fe and Co too low in energy beside many of their compounds, so one that has been made can seem unstable, most of all where that element is among its competing phases.", "In our tests r²SCAN made most magnetic metals' net moments too large, a few by over half. A weak moment can be several times too large, and even a large one may not be real."], "caution": "Some of these results are doubtful; see the notes after them.", "values": {"magnetic_order": "ferromagnetic", "kind_of_order_is_decided_in_this_method": false, "net_moment_μB_per_formula_unit": 0.4, "magnetisation_T": 0.043, "site_moments_μB": {"Ti2": 0.06, "Ti3": -0.14, "Fe1": 0.64}, "spin_polarisation_at_fermi_level_percent": -9, "list_of_orders": [{"order": "spins opposed in none of the Fe1–Fe1 pairs at 2.96 Å, none at 4.19 Å and all at 12.48 Å", "energy_meV_per_magnetic_atom": -1.1}, {"order": "parallel spins", "energy_meV_per_magnetic_atom": 0}, {"order": "spins opposed in 1/4 of the Fe1–Fe1 pairs at 2.96 Å, half at 4.19 Å and all at 12.48 Å (0.5 μB on Fe)", "energy_meV_per_magnetic_atom": 2.3}, {"order": "no moments", "energy_meV_per_magnetic_atom": 2.8}]}, "structure": {"cell": {"a": 2.965, "c": 12.467}, "sites": [["Ti", "1a", 0, 0, 0], ["Ti", "2g", 0, 0, 0.2338], ["Ti", "2h", 0.5, 0.5, 0.3833], ["Fe", "1b", 0, 0, 0.5], ["Fe", "2h", 0.5, 0.5, 0.1174]], "relaxed_in": "r²SCAN", "starting_structure": "a calculated one from the Alexandria database"}, "ground_state": {"method": "r²SCAN", "program": "dft", "energy_above_hull_meV_per_atom": 47}, "notes_on_the_results": {"notes": ["By their coarse meshes of k-points, the list's energies can be several meV off.", "The polarisation is averaged over about 0.1 eV, and is negative since it favours the minority spin.", "The magnetic order is undecided, since the lowest states are too close to rank with confidence. One of them has opposed spins and no net moment, and the values are for another. DFT often gives a metal weak moments that the real one lacks, so this one's may not be real.", "This is the lowest state found from 18 collinear starts. The list's distances and energies, per magnetic atom, are from rougher runs with fewer k-points, on the structure relaxed from parallel spins. With the full k-points, and relaxed only where that promised a gain, the best other state lies 1.2 meV per magnetic atom higher. The list leaves out further states, from +4.1 up. The atoms that count as magnetic here are 1/3 of the Fe."]}}